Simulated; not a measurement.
{"formula": "CdSeO4", "space_group": "Pmn2_1", "property": "large polarons", "method": {"name": "r²SCAN, by Fröhlich's model and Feynman's solution of it, from the band masses, the Born charges and the vibrations at Γ", "program": "dft", "known_error": "In our tests on six simple semiconductors and halides, the electrons' coupling lay within 20% of the value that follows from measurements in five (listed by Devreese, arXiv:cond-mat/0004497) and was half of it in CuCl (whose measured phonon we took from memory), and holes, edges of d or f bands and compounds of Pb, Bi or Po weren't tested."}, "notes": ["Spin–orbit coupling is left out. Where an edge is made of the levels of Se, other than s levels, it can change that carrier's mass severalfold, and the other values change with the mass.", "Masses are in electron masses, at the polar phonons' energy from each band edge, and α is the Fröhlich coupling. The model leaves out short-range forces, which can trap a carrier whatever its α.", "Here k is in the reciprocal vectors of the cell that is given.", "The remaining notes are on the crystal's structure and ground state.", "The gap in r²SCAN is typically 20 to 30% too narrow, by our tests."], "caution": "Some of these results are doubtful; see the notes after them.", "structure": {"cell": {"a": 6.602, "b": 4.948, "c": 4.968}, "sites": [["Cd", "2a", 0, 0.1024, 0], ["Se", "2a", 0, 0.653, 0.4604], ["O", "2a", 0, 0.3308, 0.3901], ["O", "2a", 0, 0.6895, 0.7883], ["O", "4b", 0.1958, 0.8082, 0.3179]], "relaxed_in": "r²SCAN", "starting_structure": "a calculated one from the Materials Cloud three-dimensional crystals database, as copied in the data set Massive Atomic Diversity"}, "values": {"electron_frohlich_coupling": 2.03, "electron_polaron_binding_meV": 88, "electron_polaron_mass_m_e": 0.52, "hole_frohlich_coupling": 7.45, "hole_polaron_binding_meV": null, "hole_polaron_mass_m_e": null, "mean_longitudinal_polar_phonon_meV": 42}, "ground_state": {"method": "r²SCAN", "program": "dft", "energy_above_hull_meV_per_atom": 8, "magnetic_order": "none"}, "notes_on_the_results": {"notes": ["ε∞ is 3.30 and ε₀ is 8.08, and 1/ε∞ − 1/ε₀, as a mean over directions, is 0.179. The longitudinal polar modes that screen most lie between 19 and 115 meV. One mean stands for them only roughly.", "Electrons, at Γ: the conductivity mass is 0.35, and α uses ⟨√m⟩² = 0.35. Summed over the polar modes, α is 2.03, and with a mean phonon of 42 meV the length √(ħ/2mω) is 16.0 Å. The polaron is bound by 88.1 meV, and its mass is 0.52.", "Holes, at the zone-boundary point k = (0, 0.5, 0): the conductivity mass is 4.0, and α uses ⟨√m⟩² = 4.9. Summed over the polar modes, α is 7.45, and with a mean phonon of 42 meV the length √(ħ/2mω) is 4.3 Å. The polaron is bound by 374 meV, and its mass is 310. With the band's anisotropy, the coupling is taken to add to the polaron's mass as α = 9.33 would in a round band. By direction and band, the masses run from about 2.5 to 23 or more, so one mass stands for them only roughly. The polaron's binding and mass count as no value, since so strongly coupled a carrier may well trap itself and hop, which a large polaron's model doesn't describe. Another valley at a point near k = (0.5, 0.23, 0.34), 0.06 eV further from the gap, is left out.", "The remaining notes are on the crystal's structure and ground state.", "The crystal lies 8 meV per atom above another structure of this formula, one from the Materials Project in space group Cmcm."]}, "run_times": {"this_property": ["r²SCAN DFPT Γ-point phonons, permittivity and Born charges with their ground state (12 atoms, 72 k-points, further k-points of its own for the field's response): 43 s on 16 vCPUs (AMD EPYC).", "r²SCAN single point with band energies, 5 runs (12 atoms, 72 k-points): from 10 s (bands at 23 k-points) to 20 s (bands at 56 k-points) on 4 vCPUs (AMD EPYC), summing to 73 s.", "Together these used 16 vCPU-minutes."]}}